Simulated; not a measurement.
{"series": "C on O's site in different crystals, at a charge of 0, as a scatterer of heat", "what_changes": "the host, in order of its own conductivity", "about": "These values are gathered from the members' own records, and the series may have further members that aren't given here. A pair of members is compared in the methods that have both. The methods disagree on it if two put it in opposite orders, each by more than any stated margin, and it's otherwise too close to tell if one is within that margin. Signs are counted likewise. A percentage is null where the mean size is within the margin. Agreement between methods doesn't show that they're right.", "quantities": [{"quantity": "the thermal resistivity that 1e20 defects per cm³ add at 300 K, in m K/kW", "methods_and_checks": ["Each value is from VASP's force constants in that method, our T-matrix for one defect, and phono3py's Boltzmann equation, with our own sum over the three lowest branches. HSE06 and PBEsol take part of their force constants from r²SCAN, so the three aren't independent. Scattering by free carriers is left out, and for dopants that give them the measured added resistivity is typically four times r²SCAN's. For other impurities r²SCAN's is typically off by a factor of 1.6, either way. Both missed our pass mark of 1.5. Defects nearly always lower the conductivity, so the tally of signs says little here."], "members": [{"member": "β-Ga2O3", "note": "It's at 4i (0.4963, 0, 0.7561). In r²SCAN the guest has moved 0.6 Å off the site of the O that it replaces, so it isn't a plain substitution.", "r²SCAN": 6.48, "HSE06": 6.53, "PBEsol": 7.25}, {"member": "Al2O3", "r²SCAN": 1.69, "HSE06": 1.74, "PBEsol": 1.92}, {"member": "ZnO", "r²SCAN": 7.71, "HSE06": 12.9, "PBEsol": 6.12}, {"member": "MgO", "r²SCAN": 4.07, "HSE06": 3.92, "PBEsol": 4.7}, {"member": "rutile GeO2", "r²SCAN": 2.93, "HSE06": 2.79, "PBEsol": 3.84}], "agreement": {"all methods": {"on_each_member's_sign": {"agree": 5, "disagree": 0}, "on_each_pair's_order": {"agree": 9, "disagree": 1}}, "HSE06 against r²SCAN": {"on_each_member's_sign": {"agree": 5, "disagree": 0}, "on_each_pair's_order": {"agree": 10, "disagree": 0}, "mean_difference": 1.0, "mean_absolute_difference_as_percent_of_the_mean_size": 24.4, "mean_absolute_difference_in_changes_between_members_as_percent_of_their_mean_size": 69.7}, "PBEsol against r²SCAN": {"on_each_member's_sign": {"agree": 5, "disagree": 0}, "on_each_pair's_order": {"agree": 9, "disagree": 1}, "mean_difference": 0.19, "mean_absolute_difference_as_percent_of_the_mean_size": 18.1, "mean_absolute_difference_in_changes_between_members_as_percent_of_their_mean_size": 35.5}}}, {"quantity": "the fall in the conductivity, as a mean over directions, at 300 K with 1e20 defects per cm³, in per cent", "methods_and_checks": ["Each value is from VASP's force constants in that method, our T-matrix for one defect, and phono3py's Boltzmann equation, with our own sum over the three lowest branches. HSE06 and PBEsol take part of their force constants from r²SCAN, so the three aren't independent. Scattering by free carriers is left out, and for dopants that give them the measured added resistivity is typically four times r²SCAN's. For other impurities r²SCAN's is typically off by a factor of 1.6, either way. Both missed our pass mark of 1.5. Defects nearly always lower the conductivity, so the tally of signs says little here."], "members": [{"member": "β-Ga2O3", "note": "It's at 4i (0.4963, 0, 0.7561). In r²SCAN the guest has moved 0.6 Å off the site of the O that it replaces, so it isn't a plain substitution.", "r²SCAN": 11.0, "HSE06": 9.7, "PBEsol": 11.1}, {"member": "Al2O3", "r²SCAN": 6.2, "HSE06": 6.0, "PBEsol": 6.4}, {"member": "ZnO", "r²SCAN": 26.0, "HSE06": 39.9, "PBEsol": 21.2}, {"member": "MgO", "r²SCAN": 17.0, "HSE06": 16.7, "PBEsol": 19.2}, {"member": "rutile GeO2", "r²SCAN": 13.5, "HSE06": 12.6, "PBEsol": 14.7}], "agreement": {"margin": 1.0, "all methods": {"on_each_member's_sign": {"agree": 5, "disagree": 0}, "on_each_pair's_order": {"agree": 10, "disagree": 0}}, "HSE06 against r²SCAN": {"on_each_member's_sign": {"agree": 5, "disagree": 0}, "on_each_pair's_order": {"agree": 10, "disagree": 0}, "mean_difference": 2.24, "mean_absolute_difference_as_percent_of_the_mean_size": 22.5, "mean_absolute_difference_in_changes_between_members_as_percent_of_their_mean_size": 68.2}, "PBEsol against r²SCAN": {"on_each_member's_sign": {"agree": 5, "disagree": 0}, "on_each_pair's_order": {"agree": 10, "disagree": 0}, "mean_difference": -0.22, "mean_absolute_difference_as_percent_of_the_mean_size": 11.5, "mean_absolute_difference_in_changes_between_members_as_percent_of_their_mean_size": 33.1}}}, {"quantity": "the guest's mean stiffness against being moved alone, as a change in per cent from that of the atom that it replaces", "methods_and_checks": ["Each value is from VASP's force constants in that method, our T-matrix for one defect, and phono3py's Boltzmann equation, with our own sum over the three lowest branches. HSE06 and PBEsol take part of their force constants from r²SCAN, so the three aren't independent. Scattering by free carriers is left out, and for dopants that give them the measured added resistivity is typically four times r²SCAN's. For other impurities r²SCAN's is typically off by a factor of 1.6, either way. Both missed our pass mark of 1.5."], "members": [{"member": "β-Ga2O3", "note": "It's at 4i (0.4963, 0, 0.7561). In r²SCAN the guest has moved 0.6 Å off the site of the O that it replaces, so it isn't a plain substitution.", "r²SCAN": 24.0, "HSE06": 32.0, "PBEsol": 34.0}, {"member": "Al2O3", "r²SCAN": -7.0, "HSE06": -8.0, "PBEsol": -7.0}, {"member": "ZnO", "r²SCAN": -20.0, "HSE06": -30.0, "PBEsol": -11.0}, {"member": "MgO", "r²SCAN": 16.0, "HSE06": 11.0, "PBEsol": 13.0}, {"member": "rutile GeO2", "r²SCAN": 12.0, "HSE06": 12.0, "PBEsol": 13.0}], "agreement": {"margin": 2.0, "all methods": {"on_each_member's_sign": {"agree": 5, "disagree": 0}, "on_each_pair's_order": {"agree": 9, "disagree": 0, "too_close_to_tell": 1}}, "HSE06 against r²SCAN": {"on_each_member's_sign": {"agree": 5, "disagree": 0}, "on_each_pair's_order": {"agree": 9, "disagree": 0, "too_close_to_tell": 1}, "mean_difference": -1.6, "mean_absolute_difference_as_percent_of_the_mean_size": 30.4, "mean_absolute_difference_in_changes_between_members_as_percent_of_their_mean_size": 36.9}, "PBEsol against r²SCAN": {"on_each_member's_sign": {"agree": 5, "disagree": 0}, "on_each_pair's_order": {"agree": 9, "disagree": 0, "too_close_to_tell": 1}, "mean_difference": 3.4, "mean_absolute_difference_as_percent_of_the_mean_size": 29.1, "mean_absolute_difference_in_changes_between_members_as_percent_of_their_mean_size": 31.5}}}]}